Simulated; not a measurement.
{"series": "The (10-16)[1-210] symmetric tilt boundary in hcp crystals", "what_changes": "the crystal", "about": "These values are gathered from the members' own records, and the series may have further members that aren't given here. A pair of members is compared in the methods that have both. The methods disagree on it if two put it in opposite orders, each by more than any stated margin, and it's otherwise too close to tell if one is within that margin. Signs are counted likewise. A percentage is null where the mean size is within the margin. Agreement between methods doesn't show that they're right.", "quantities": [{"quantity": "the boundary's energy, in J/m²", "methods_and_checks": [{"for": ["Co"], "about": "DFT at 0 K in the DFT code, on the lowest form that a search with potentials found, but for any that was set aside. The parted faces keep the boundary's repeat, with no larger reconstruction, and may keep part of the boundary. This sort missed its lab check, of clean boundaries in metals. The median of three of our higher-energy boundaries stood for a polycrystal. The energies were measured hot, and ours are at 0 K. Works of separation are unchecked."}, {"for": ["Hf", "Os", "Re", "Ti", "Zr"], "about": "DFT at 0 K in the DFT code, on the lowest form that a search with potentials found, but for any that was set aside. r²SCAN relaxed it, and PBEsol and RPBE are single points, scaled to their own bulk volumes. The parted faces keep the boundary's repeat, with no larger reconstruction, and may keep part of the boundary. This sort missed its lab check, of clean boundaries in metals. The median of three of our higher-energy boundaries stood for a polycrystal. The energies were measured hot, and ours are at 0 K. Works of separation are unchecked."}], "members": [{"member": "Co"}, {"member": "Hf", "r²SCAN": 0.966, "PBEsol": 0.889, "RPBE": 0.855}, {"member": "Os", "r²SCAN": 2.12, "PBEsol": 2.213, "RPBE": 1.943}, {"member": "Re", "note": "The grains are distorted even in their middles (an atom's neighbours lie up to 0.25 Å from their places), so the two boundaries interact. ", "r²SCAN": 1.602, "PBEsol": 1.709, "RPBE": 1.533}, {"member": "Ti", "note": "In our r²SCAN single points the ω phase lies about 15 meV an atom below hcp, so an ω-like core would be favoured.", "r²SCAN": 0.861, "PBEsol": 0.8, "RPBE": 0.784}, {"member": "Zr", "note": "In our r²SCAN single points the ω phase lies about 15 meV an atom below hcp, so an ω-like core would be favoured.", "r²SCAN": 0.725, "PBEsol": 0.658, "RPBE": 0.669}]}, {"quantity": "the work of separation, in J/m²", "methods_and_checks": [{"for": ["Co"], "about": "DFT at 0 K in the DFT code, on the lowest form that a search with potentials found, but for any that was set aside. The parted faces keep the boundary's repeat, with no larger reconstruction, and may keep part of the boundary. This sort missed its lab check, of clean boundaries in metals. The median of three of our higher-energy boundaries stood for a polycrystal. The energies were measured hot, and ours are at 0 K. Works of separation are unchecked."}, {"for": ["Hf", "Os", "Re", "Ti", "Zr"], "about": "DFT at 0 K in the DFT code, on the lowest form that a search with potentials found, but for any that was set aside. r²SCAN relaxed it, and PBEsol and RPBE are single points, scaled to their own bulk volumes. The parted faces keep the boundary's repeat, with no larger reconstruction, and may keep part of the boundary. This sort missed its lab check, of clean boundaries in metals. The median of three of our higher-energy boundaries stood for a polycrystal. The energies were measured hot, and ours are at 0 K. Works of separation are unchecked."}], "members": [{"member": "Co"}, {"member": "Hf", "r²SCAN": 3.14, "PBEsol": 3.22, "RPBE": 2.64}, {"member": "Os", "r²SCAN": 5.24, "PBEsol": 5.56, "RPBE": 4.46}, {"member": "Re", "note": "The grains are distorted even in their middles (an atom's neighbours lie up to 0.25 Å from their places), so the two boundaries interact. ", "r²SCAN": 5.13, "PBEsol": 5.48, "RPBE": 4.43}, {"member": "Ti", "note": "In our r²SCAN single points the ω phase lies about 15 meV an atom below hcp, so an ω-like core would be favoured.", "r²SCAN": 3.41, "PBEsol": 3.72, "RPBE": 3.01}, {"member": "Zr", "note": "In our r²SCAN single points the ω phase lies about 15 meV an atom below hcp, so an ω-like core would be favoured.", "r²SCAN": 2.95, "PBEsol": 3.11, "RPBE": 2.53}]}, {"quantity": "the excess volume, in Å³/Å²", "methods_and_checks": [{"for": ["Co"], "about": "DFT at 0 K in the DFT code, on the lowest form that a search with potentials found, but for any that was set aside. The parted faces keep the boundary's repeat, with no larger reconstruction, and may keep part of the boundary. This sort missed its lab check, of clean boundaries in metals. The median of three of our higher-energy boundaries stood for a polycrystal. The energies were measured hot, and ours are at 0 K. Works of separation are unchecked."}, {"for": ["Hf", "Os", "Re", "Ti", "Zr"], "about": "DFT at 0 K in the DFT code, on the lowest form that a search with potentials found, but for any that was set aside. r²SCAN relaxed it, and PBEsol and RPBE are single points, scaled to their own bulk volumes. The parted faces keep the boundary's repeat, with no larger reconstruction, and may keep part of the boundary. This sort missed its lab check, of clean boundaries in metals. The median of three of our higher-energy boundaries stood for a polycrystal. The energies were measured hot, and ours are at 0 K. Works of separation are unchecked."}], "members": [{"member": "Co"}, {"member": "Hf", "r²SCAN": 0.2}, {"member": "Os", "r²SCAN": 0.33}, {"member": "Re", "note": "The grains are distorted even in their middles (an atom's neighbours lie up to 0.25 Å from their places), so the two boundaries interact. ", "r²SCAN": 0.12}, {"member": "Ti", "note": "In our r²SCAN single points the ω phase lies about 15 meV an atom below hcp, so an ω-like core would be favoured.", "r²SCAN": 0.06}, {"member": "Zr", "note": "In our r²SCAN single points the ω phase lies about 15 meV an atom below hcp, so an ω-like core would be favoured.", "r²SCAN": 0.1}]}]}